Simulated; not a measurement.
{"formula": "Sc5SiS5", "space_group": "C2/m", "property": "optical response and colour of a metal", "method": {"name": "r²SCAN", "program": "dft", "known_error": "In our tests on 21 metals, its reflectance near 633 nm missed the measured one by 4 percentage points in the median, but by 19 to 28 in copper, TiN and AuAl₂, and in an earlier test by 38 in VN."}, "notes": ["The spectrum is that of independent particles, without local fields or spin–orbit coupling. The free electrons' damping isn't calculated, but taken as 0.1 eV. The transitions between bands are smeared by 0.1 eV, and their lifetimes, which would smooth peaks and dips, are left out.", "A reflectance is a flat surface's at normal incidence, and the colour is that of its mirror reflection in daylight. They and ε are means over polarisations. The film is free-standing and has that mean ε, and the sunlight is AM1.5G. The sphere is far smaller than the wavelength, and a value for a range is a mean over photon energy.", "The lowest plasmon is taken as the first energy at which ε₁ rises through zero with an ε₂ under 2, or under 5 if that zero is sharp. The strongest peak of energy loss can lie far higher."], "values": {"unscreened_plasma_energy_of_free_electrons_eV": 2.97, "least_unscreened_plasma_energy_over_polarisations_eV": 2.68, "polarisation_of_plasmon_and_onset": "in the direction in which the crystal conducts best", "lowest_plasmon_eV": 0.97, "interband_onset_eV": null, "width_of_clear_window_above_plasmon_eV": 0.08, "reflectance_percent": {"450 nm": 30, "550 nm": 29, "633 nm": 30, "650 nm": 31}, "permittivity_at_633_nm": {"ε1": 5.8, "ε2": 6.9}, "interband_ε2": {"0.5 eV": 3.7, "0.75 eV": 2.8, "1 eV": 3.0, "1.25 eV": 4.1, "1.5 eV": 6.6, "2 eV": 6.6, "3 eV": 7.0, "5 eV": 6.6}, "colour_CIELAB": {"L*": 61, "a*": 1, "b*": 0, "C*": 1}, "sunlight_absorbed_by_an_opaque_piece_percent": 67, "daylight_through_a_10_nm_film_percent": 51, "width_of_hyperbolic_range_eV": 0.0, "absorption_of_a_small_sphere_in_water_um2_per_um3": {"400 to 700 nm": 13, "700 to 1350 nm": 6.5}, "mean_interband_ε2_from_800_to_2500_nm": 3.8}, "structure": {"cell": {"a": 11.765, "b": 5.243, "c": 7.428, "beta": 108.39}, "sites": [["Sc", "2a", 0, 0, 0], ["Sc", "4i", 0.3349, 0, 0.6634], ["Sc", "4i", 0.3391, 0, 0.1754], ["Si", "2b", 0, 0.5, 0], ["S", "2d", 0, 0.5, 0.5], ["S", "4i", 0.1705, 0, 0.3333], ["S", "4i", 0.172, 0, 0.8406]], "relaxed_in": "r²SCAN", "starting_structure": "a guess, made by putting other elements into a known structure and scaling its cell"}, "ground_state": {"method": "r²SCAN", "program": "dft", "energy_above_hull_meV_per_atom": 31, "magnetic_order": "none"}, "notes_on_the_results": {"notes": ["The free electrons' plasma energy is 2.97 eV (3.3 along b, 2.9 at 46° from c and 2.7 at 28° from a). The plasmon is given for light polarised in the direction in which the crystal conducts best. With the transitions between bands, the lowest plasmon lies at 0.97 eV, where that polarisation's ε₁ rises through zero and ε₂, with the free electrons' part, is 2.0.", "Up to 8 eV, the mean ε₂ of the transitions between bands has local peaks of 8.0 at 1.8 eV and 8.3 at 3.7 eV. For light polarised in the direction in which the crystal conducts best, the ε₂ of the transitions between bands is already over 1 at 0.3 eV, the lowest energy that is looked at, so no onset is given. But it falls under 1 higher up. Counting only energies below 5 eV, it stays there longest from 0.83 eV, and that stretch ends at 1.04 eV. It stays under 1 from the plasmon up to 1.04 eV, which is a clear window of 0.08 eV, less than the transitions are smeared by.", "At 633 nm, depending on the polarisation, the reflectance runs from 27 to 32%, a contrast of 4 points by the unrounded values.", "Between 0.5 and 5 eV, a small sphere of it in water absorbs with its most prominent peak at 0.87 eV, where its cross-section for each volume is 23 μm² per μm³ and ε is −3.6 + 2.5i for the polarisation that absorbs most. By 5 eV that cross-section has risen further, to 46. The sphere's plasmon needs ε₁ near −3.5 and a small ε₂.", "From 0.69 eV to 0.96 eV, ε₁ is negative for one polarisation and positive for another, and that is the widest of several such stretches. But to count as hyperbolic it has to be larger in size than ε₂ in both, and no such range is 0.05 eV wide. Within that stretch it comes nearest at 0.93 eV, where ε is −1.3 + 2.1i along b and 4.4 + 7.8i at 31° from c."]}, "run_times": {"this_property": ["r²SCAN single point with independent-particle optics (11 atoms, 288 k-points, 88 empty bands): 17 min on 16 vCPUs (AMD EPYC)."]}}